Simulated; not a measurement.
{"formula": "Ti2AlSn", "space_group": "I-4m2", "property": "optical response and colour of a metal", "method": {"name": "r²SCAN", "program": "dft", "known_error": "In our tests on 21 metals, its reflectance near 633 nm missed the measured one by 4 percentage points in the median, but by 19 to 28 in copper, TiN and AuAl₂, and in an earlier test by 38 in VN."}, "notes": ["The spectrum is that of independent particles, without local fields or spin–orbit coupling. The free electrons' damping isn't calculated, but taken as 0.1 eV. The transitions between bands are smeared by 0.1 eV, and their lifetimes, which would smooth peaks and dips, are left out.", "A reflectance is a flat surface's at normal incidence, and the colour is that of its mirror reflection in daylight. They and ε are means over polarisations. The film is free-standing and has that mean ε, and the sunlight is AM1.5G. The sphere is far smaller than the wavelength, and a value for a range is a mean over photon energy.", "The lowest plasmon is taken as the first energy at which ε₁ rises through zero with an ε₂ under 2, or under 5 if that zero is sharp. The strongest peak of energy loss can lie far higher. Over 8 eV ε₁ often grazes zero, so the plasmon can be many eV wide, and another zero could have counted. Its energy hasn't been tested against measurement."], "values": {"unscreened_plasma_energy_of_free_electrons_eV": 3.66, "least_unscreened_plasma_energy_over_polarisations_eV": 3.58, "polarisation_of_plasmon_and_onset": "none, as they are those of the mean ε", "lowest_plasmon_eV": 16.36, "interband_onset_eV": null, "reflectance_percent": {"450 nm": 47, "550 nm": 50, "633 nm": 53, "650 nm": 53}, "permittivity_at_633_nm": {"ε1": 2.1, "ε2": 20}, "interband_ε2": {"0.5 eV": 24, "0.75 eV": 26, "1 eV": 29, "1.25 eV": 29, "1.5 eV": 27, "2 eV": 20, "3 eV": 13, "5 eV": 13}, "colour_CIELAB": {"L*": 76, "a*": 0, "b*": 4, "C*": 4}, "sunlight_absorbed_by_an_opaque_piece_percent": 47, "daylight_through_a_10_nm_film_percent": 25, "width_of_hyperbolic_range_eV": 0.0, "absorption_of_a_small_sphere_in_water_um2_per_um3": {"400 to 700 nm": 15, "700 to 1350 nm": 4.8}, "mean_interband_ε2_from_800_to_2500_nm": 27}, "structure": {"cell": {"a": 3.966, "c": 8.983}, "sites": [["Ti", "2a", 0, 0, 0], ["Ti", "2c", 0, 0.5, 0.25], ["Al", "2b", 0, 0, 0.5], ["Sn", "2d", 0, 0.5, 0.75]], "relaxed_in": "r²SCAN", "starting_structure": "a calculated one from the Alexandria database"}, "ground_state": {"method": "r²SCAN", "program": "dft", "energy_above_hull_meV_per_atom": 68, "magnetic_order": "none"}, "notes_on_the_results": {"notes": ["The free electrons' plasma energy is 3.66 eV (3.7 across c and 3.6 along c). The mean ε₁ first rises through zero at 0.62 eV, but with an ε₂ of 28 that is too damped to count as a plasmon. The lowest zero that is sharp, or has little loss, is the plasmon at 16.36 eV.", "Up to 8 eV, the mean ε₂ of the transitions between bands has local peaks of 29 at 1.1 eV and 18 at 4.5 eV. It is already over 1 at 0.3 eV, the lowest energy that is looked at, so no onset is given. A clear window, in which it stays under 1 just above the plasmon, is looked for only where the plasmon lies under 5 eV.", "At 633 nm, by axis, ε is 4.4 + 20i across c and −2.6 + 21i along c. Depending on the polarisation, it reflects 50% across c and 57% along c, a contrast of 7 points.", "Between 0.5 and 5 eV, a small sphere of it in water absorbs with its most prominent peak at 3.72 eV, where its cross-section for each volume is 34 μm² per μm³ and ε is 0.92 + 6.4i for the polarisation that absorbs most. The sphere's plasmon needs ε₁ near −3.5 and a small ε₂.", "From 1.58 eV to 2.86 eV, ε₁ is negative for one polarisation and positive for another, and that is the widest of several such stretches. But to count as hyperbolic it has to be larger in size than ε₂ in both, and no such range is 0.05 eV wide. Within that stretch it comes nearest at 2.36 eV, where ε is 3.9 + 17i across c and −3.9 + 17i along c."]}, "run_times": {"this_property": ["r²SCAN single point with independent-particle optics (4 atoms, 864 k-points, 54 bands, k·p interpolation between the k-points): 42 s on 4 vCPUs (AMD EPYC)."]}}